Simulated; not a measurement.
{"reaction": "[Co(H₂O)₆]²⁺ + C₆H₄N₃⁻ ⇌ [Co(C₆H₄N₃)(H₂O)₅]⁺ + H₂O", "what": "Binding of C₆H₄N₃⁻, to give Co(II) with 1 × benzotriazole, at a net charge of +1", "ligand": {"name": "benzotriazole", "as_a_neutral_molecule": "C₆H₅N₃", "SMILES_without_its_movable_protons,_and_with_its_donors_numbered": "c12ccccc1[n-:1][n:2][n:3]2"}, "about": "An equilibrium in water at 25 °C and infinite dilution, of the sort that decides what wet etches, cleans and polishes dissolve and keep in solution. A complex here has one central atom, and is given in its lowest form found, with whatever number of bound waters that has. Ions and ligands are crossed to fill series, so many of these species would really precipitate, polymerise or react further, or form too slowly to be seen, and none of that is considered.", "series": ["Binding of C₆H₄N₃⁻, to give M(II) with 1 × benzotriazole, at a net charge of +1", "Binding of L, with a charge of −1, to give Co(II) with 1 × L, at a net charge of +1", "Binding of C₆H₄N₃⁻, to give Co(II) with n × benzotriazole, at a net charge of +2 − n"], "method": {"solvent": "There are two models of the water, both inside a continuum. The fuller one gives each solute 12 explicit outer waters, beyond any that are bound to its centre. The other has no outer waters. The continuum has no hydrogen bonds, and hydrates small or highly charged ions too weakly, so without outer waters a reaction that neutralises charge is often too favourable by many powers of ten.", "structures": "The learned potential OrbMol-v2, with a cheap continuum and corrections from DFT, searched the number of bound waters, the donors, the protons' places, the shape and the conformation. The lowest forms were then relaxed in B3LYP-D4 by PySCF, in C-PCM water with SMD's radii, with def2-SVP on H to F, def2-TZVP on heavier atoms (less the main groups' f functions), and diffuse functions on N, chalcogens and halogens. They were ranked by their free energy in ωB97M-V, the main method, less 8 kJ/mol for each bound water, which is our estimate of its gain from outer waters. The lowest was given outer waters, as were any close second and any likely form with one or two more bound waters, which may last only among outer ones. The lowest of those was then taken, by that method and the potential's vibrations, or by DFT's own where those were in doubt. It's used in every method. The model with no outer waters uses the form from which that cluster was begun, which needn't be its own lowest. Except under its clusters, a species is described below as it is with no outer waters.", "outer_waters": "The learned potential searched about 250 arrangements of the outer waters on that form, and B3LYP-D4 relaxed the whole of the likeliest cluster in which the solute keeps its protons and ligands. Its vibrations are from one-sided differences of DFT's forces, less the potential's estimate of their anharmonic error. A solute X has the chemical potential of X(H₂O)₁₂, less that of (H₂O)₁₂ at a twelfth of the liquid's concentration. One minimum so stands for the liquid's many arrangements. Bound waters may come off as it relaxes, which leaves more than 12 outer ones, and those further ones are subtracted at water's own chemical potential. The solute's conformation isn't searched again among the waters, so it may keep an inner hydrogen bond that they would really open. A free ligand, or an ion with only water's ligands, usually has the mean of two or three independent searches. Any CCSD(T) value with outer waters is ωB97M-V's, plus what CCSD(T) changes in the reaction without them, in which each proton is for this counted as H₃O⁺ less H₂O. There is none if a species has another form among the waters.", "free_energies": "All methods share the terms for nuclear motion: a rigid rotor with B3LYP-D4's unscaled harmonic vibrations, from differences of its forces, with Grimme's free-rotor entropy for modes under about 100 cm⁻¹. Small imaginary wavenumbers, which waters' nearly free turns often give, count as real. The terms include the spin's multiplicity and the symmetry number, which for a complex and its clusters is that of its donors on the nearest ideal polyhedron, halved if it's chiral and its ligand isn't. A linear complex has the whole molecule's, if that is larger. Other forms, conformers and orbital degeneracy aren't counted. Solutes are at 1 mol/L, and water is the pure liquid.", "energies": "Final energies are single points by PySCF, in the def2-TZVPD basis with density fitting, in SMD's continuum of water at 25 °C, with SMD18's radii for Br and I and at least 2 Å for each metal. Elements past Kr have def2's scalar-relativistic core potentials, and there is no other relativity, no spin–orbit coupling and no counterpoise correction. The second continuum is C-PCM, with 1.2 times the van der Waals radii (1.32 Å for H, and at least 2.4 Å for metals) and no surface tensions. The values in a vacuum are on the same structures. There most ions with two or more negative charges don't bind their last electrons, which only the basis holds in. Open shells are unrestricted. Several fillings of the centre's open shell were tried where its levels lie close.", "water": "With outer waters, a water molecule's chemical potential is the step from (H₂O)₁₂ to (H₂O)₁₃, by the means of about 16 searches of each. Without them, it's that of one molecule in the continuum, at 55.34 mol/L.", "properties": "Charges, spins and Wiberg's bond orders are of ωB97M-V's orbitals in SMD, in intrinsic atomic orbitals that are built on the free atoms' Hartree–Fock orbitals. The frontier levels are that calculation's too, where the lowest empty one is often a diffuse state, and the dipole is about the centre of mass.", "tests": "Of 464 species that were searched again with twice the starts, 13 came out over 14 kJ/mol lower with outer waters, which is 2.5 powers of ten in a constant, and 13 as much higher. The largest fall was 25 kJ/mol. Of 925 searches of outer waters on ions that had several, 1 ended over 25 kJ/mol above their middle one, or the lower of two. Such a stray is left out, but wouldn't be noticed in a complex with a ligand, which nearly always has only one. In 189 reactions with no outer waters, ωB97M-V/def2-QZVPPD was 2.9 kJ/mol from the main method on average (4.2% of their free energies' mean size). In 189 reactions with no outer waters, ωB97M-V by Psi4 was 0.9 kJ/mol from the main method on average (1.3% of their free energies' mean size).", "runs": "The runs below include those on rival forms, whose warnings needn't apply to the forms that are used."}, "results": [{"model": "with 12 outer waters", "equation": "[Co(H₂O)₆]²⁺ + C₆H₄N₃⁻ ⇌ [Co(C₆H₄N₃)(H₂O)₅]⁺ + H₂O", "known_error": "Against 553 binding constants that were measured, or follow from measured constants, ωB97M-V's values with 12 outer waters were 2.5 powers of ten off on average (50% of their mean size), with a mean error of +1.8. The other methods' average misses were: PBE0-D3(BJ) 3.3, r²SCAN-D4 2.9, CCSD(T) 2.5 (on 131). Between like-charged cases that differ only in the ion or the ligand, the 2741 changes were off by 67% of their measured mean size, and 92% of the 1754 of a power of ten or more had the right sign. Within one oxidation state, the 2708 changes were off by 67% of their measured mean size, and 92% of the 1736 of a power of ten or more had the right sign. The check of ωB97M-V, whose marks were 2 powers of ten, 50% and 85%, was missed. For the 270 with a ligand that we class, like this one, as binding by one donor, the mean error was +0.3, with a standard deviation of 1.9. For the 137 with this case's charges, the mean error was +1.3, with a standard deviation of 2.0. For the 52 with this ion, the mean error was +2.8, with a standard deviation of 2.4. Too few have this ligand to give an error for those.", "scatter": "Independent searches of one solute's outer waters scatter by about 6 kJ/mol, which here is a standard deviation of about 1.3 in the value.", "log₁₀ K of binding": {"ωB97M-V": 4.0, "PBE0-D3(BJ)": 4.9, "r²SCAN-D4": 4.5}, "agreement": "The 3 methods agree in sign, and span 0.9, or 23% of ωB97M-V's value. They share the structures and the model of the water, whose errors aren't in that spread."}, {"model": "with no outer waters", "equation": "[Co(H₂O)₆]²⁺ + C₆H₄N₃⁻ ⇌ [Co(C₆H₄N₃)(H₂O)₅]⁺ + H₂O", "known_error": "Against 553 binding constants that were measured, or follow from measured constants, ωB97M-V's values with no outer waters were 9.3 powers of ten off on average (185% of their mean size), with a mean error of +9.3. The other methods' average misses were: PBE0-D3(BJ) 10.0, r²SCAN-D4 10.1, LC-ωPBE-D3(BJ) 10.4, CCSD(T) 9.1 (on 188). Between like-charged cases that differ only in the ion or the ligand, the 2741 changes were off by 121% of their measured mean size, and 93% of the 1754 of a power of ten or more had the right sign. Within one oxidation state, the 2708 changes were off by 120% of their measured mean size, and 93% of the 1736 of a power of ten or more had the right sign. The check of ωB97M-V, whose marks were 2 powers of ten, 50% and 85%, was missed. For the 270 with a ligand that we class, like this one, as binding by one donor, the mean error was +6.9, with a standard deviation of 5.1. For the 137 with this case's charges, the mean error was +7.7, with a standard deviation of 4.2. For the 52 with this ion, the mean error was +7.8, with a standard deviation of 5.1. Too few have this ligand to give an error for those.", "log₁₀ K of binding": {"ωB97M-V": 7.0, "PBE0-D3(BJ)": 8.4, "r²SCAN-D4": 8.5, "LC-ωPBE-D3(BJ)": 8.5}, "agreement": "The 4 methods agree in sign, and span 1.5, or 21% of ωB97M-V's value. They share the structures and the model of the water, whose errors aren't in that spread.", "in_another_continuum": {"ωB97M-V in C-PCM": 9.7}}], "free_energy's_parts_kJ_per_mol": {"ωB97M-V energy in a vacuum": -888.2, "ωB97M-V SMD solvation": 821.5, "B3LYP-D4 nuclear motion, with spin and symmetry": 26.6, "total with no outer waters": -40.1, "ωB97M-V change to the model with outer waters": 17.1, "total with 12 outer waters": -23.0}, "species": [{"species": "[Co(H₂O)₆]²⁺", "spin": "quartet", "spins_tried": ["quartet"], "ωB97M-V_⟨S²⟩": 3.754, "coordination_number": 6, "shape": "octahedral", "bonds_to_the_centre": [{"donor": "H₂O", "B3LYP-D4_lengths_Å": [2.112, 2.113, 2.113, 2.126, 2.126, 2.126], "ωB97M-V_bond_orders": [0.16, 0.16, 0.16, 0.16, 0.16, 0.16]}], "ωB97M-V_charges_e": {"Co": 1.44, "H₂O, on average": 0.09}, "ωB97M-V_spin_on_the_centre": 2.8, "most_positive_proton": {"on": "O", "ωB97M-V_charge_e": 0.436, "B3LYP-D4_bond_length_Å": 0.971}, "ωB97M-V_levels_eV": {"highest filled": -10.672, "lowest empty": 0.311}, "ωB97M-V_dipole_D": 8.37, "ωB97M-V_SMD_solvation_energy_kJ_per_mol": -928.8, "B3LYP-D4_zero_point_energy_kJ_per_mol": 384.8, "B3LYP-D4_symmetric_stretch_of_the_bonds_to_the_centre_cm⁻¹": 346, "symmetry_number": 24, "searched": {"relaxations by the learned potential": 396, "constitutions ranked by DFT": 13, "forms that DFT began to relax": 12}, "other_forms": [{"form": "[Co(H₂O)₅]²⁺", "spin": "quartet", "shape": "trigonal bipyramidal", "donors": {"H₂O": 5}, "free_energy_above_it_with_no_outer_waters_kJ_per_mol": {"ωB97M-V": 27.5, "PBE0-D3(BJ)": 23.6, "r²SCAN-D4": 29.8, "LC-ωPBE-D3(BJ)": 21.7}}], "its_clusters_with_outer_waters": [{"hydrogen_bonds_given_to_the_outer_waters": 12, "hydrogen_bonds_taken_from_them": 6, "ωB97M-V_charge_on_them_e": 0.52, "B3LYP-D4_bonds_to_the_centre_Å": {"H₂O": [2.138, 2.142, 2.143, 2.153, 2.156, 2.156]}, "ωB97M-V_chemical_potential_less_that_with_no_outer_waters_kJ_per_mol": -12.3}, {"hydrogen_bonds_given_to_the_outer_waters": 12, "hydrogen_bonds_taken_from_them": 3, "ωB97M-V_charge_on_them_e": 0.63, "B3LYP-D4_bonds_to_the_centre_Å": {"H₂O": [2.072, 2.134, 2.137, 2.148, 2.15, 2.172]}, "ωB97M-V_chemical_potential_less_that_with_no_outer_waters_kJ_per_mol": -23.4}, {"hydrogen_bonds_given_to_the_outer_waters": 12, "hydrogen_bonds_taken_from_them": 4, "ωB97M-V_charge_on_them_e": 0.59, "B3LYP-D4_bonds_to_the_centre_Å": {"H₂O": [2.073, 2.13, 2.151, 2.156, 2.162, 2.167]}, "ωB97M-V_chemical_potential_less_that_with_no_outer_waters_kJ_per_mol": -14.9}]}, {"species": "C₆H₄N₃⁻", "spin": "singlet", "ωB97M-V_most_negative_donor's_charge_e": -0.39, "ωB97M-V_levels_eV": {"highest filled": -8.042, "lowest empty": 1.337}, "ωB97M-V_dipole_D": 9.48, "ωB97M-V_SMD_solvation_energy_kJ_per_mol": -246.2, "B3LYP-D4_zero_point_energy_kJ_per_mol": 244.1, "symmetry_number": 2, "searched": {"relaxations by the learned potential": 176, "constitutions ranked by DFT": 1, "forms that DFT began to relax": 2}, "its_clusters_with_outer_waters": [{"hydrogen_bonds_given_to_the_outer_waters": 0, "hydrogen_bonds_taken_from_them": 5, "ωB97M-V_charge_on_them_e": -0.36, "ωB97M-V_chemical_potential_less_that_with_no_outer_waters_kJ_per_mol": -1.6}, {"hydrogen_bonds_given_to_the_outer_waters": 0, "hydrogen_bonds_taken_from_them": 5, "ωB97M-V_charge_on_them_e": -0.35, "ωB97M-V_chemical_potential_less_that_with_no_outer_waters_kJ_per_mol": -9.4}, {"hydrogen_bonds_given_to_the_outer_waters": 0, "hydrogen_bonds_taken_from_them": 4, "ωB97M-V_charge_on_them_e": -0.36, "ωB97M-V_chemical_potential_less_that_with_no_outer_waters_kJ_per_mol": -2.5}]}, {"species": "[Co(C₆H₄N₃)(H₂O)₅]⁺", "spin": "quartet", "spins_tried": ["quartet"], "ωB97M-V_⟨S²⟩": 3.755, "coordination_number": 6, "shape": "octahedral", "opposite_each_other": ["H₂O and H₂O", "H₂O and H₂O", "H₂O and ring N (like atom 2) of C₆H₄N₃"], "bonds_to_the_centre": [{"donor": "ring N (like atom 2) of C₆H₄N₃", "B3LYP-D4_lengths_Å": [2.069], "ωB97M-V_bond_orders": [0.23]}, {"donor": "H₂O", "B3LYP-D4_lengths_Å": [2.118, 2.142, 2.144, 2.151, 2.155], "ωB97M-V_bond_orders": [0.16, 0.15, 0.15, 0.15, 0.15]}], "ωB97M-V_charges_e": {"Co": 1.42, "C₆H₄N₃": -0.74, "H₂O, on average": 0.07}, "ωB97M-V_spin_on_the_centre": 2.79, "most_positive_proton": {"on": "O", "ωB97M-V_charge_e": 0.436, "B3LYP-D4_bond_length_Å": 0.971}, "ωB97M-V_levels_eV": {"highest filled": -8.553, "lowest empty": 0.504}, "ωB97M-V_dipole_D": 13.98, "ωB97M-V_SMD_solvation_energy_kJ_per_mol": -322.7, "B3LYP-D4_zero_point_energy_kJ_per_mol": 574.9, "symmetry_number": 4, "searched": {"relaxations by the learned potential": 880, "constitutions ranked by DFT": 84, "forms that DFT began to relax": 20}, "other_forms": [{"form": "[Co(C₆H₄N₃)(H₂O)₄]⁺", "spin": "quartet", "shape": "trigonal bipyramidal", "donors": {"ring N (like atom 1) of C₆H₄N₃": 1, "H₂O": 4}, "free_energy_above_it_with_no_outer_waters_kJ_per_mol": {"ωB97M-V": 15.4, "PBE0-D3(BJ)": 12.4, "r²SCAN-D4": 19.8, "LC-ωPBE-D3(BJ)": 9.9}}, {"form": "[Co(C₆H₄N₃)(H₂O)₄]⁺", "spin": "quartet", "shape": "trigonal bipyramidal", "donors": {"ring N (like atom 2) of C₆H₄N₃": 1, "H₂O": 4}, "free_energy_above_it_with_no_outer_waters_kJ_per_mol": {"ωB97M-V": 16.3, "PBE0-D3(BJ)": 11.3, "r²SCAN-D4": 15.8, "LC-ωPBE-D3(BJ)": 10.4}}], "B3LYP-D4_harmonic_wavenumbers_cm⁻¹": "31 43 55 73 88 96 122 128 130 134 142 150 154 169 191 205 240 261 268 288 303 310 334 346 359 388 404 414 449 457 523 533 547 566 568 579 589 641 716 772 795 803 812 829 881 921 981 1006 1018 1044 1129 1144 1245 1254 1280 1325 1346 1428 1476 1525 1578 1580 1582 1585 1588 1614 1669 3179 3188 3199 3203 3393 3414 3751 3752 3752 3798 3800 3825 3827 3827", "B3LYP-D4_atoms_Å": "Co 0.000 0.000 0.000; C 0.587 2.839 2.962; C 0.801 4.111 3.538; C 0.892 4.170 4.918; C 0.776 3.002 5.729; C 0.566 1.749 5.179; C 0.472 1.674 3.771; N 0.276 0.620 2.932; N 0.275 1.131 1.711; N 0.454 2.442 1.666; H 0.890 5.006 2.917; H 1.057 5.133 5.407; H 0.856 3.108 6.814; H 0.478 0.856 5.801; O 2.049 -0.585 -0.244; O -2.117 0.324 0.071; O -0.197 -1.617 1.405; O -0.309 -1.071 -1.801; O 0.273 1.870 -1.036; H 2.618 -0.351 0.507; H 2.495 -0.224 -1.027; H -2.467 0.901 -0.626; H -2.442 0.700 0.905; H 0.488 -2.302 1.342; H -0.027 -1.140 2.255; H 0.034 -1.979 -1.818; H -1.231 -1.136 -2.099; H 1.057 1.945 -1.602; H 0.428 2.471 -0.267", "its_clusters_with_outer_waters": [{"hydrogen_bonds_given_to_the_outer_waters": 8, "hydrogen_bonds_taken_from_them": 6, "ωB97M-V_charge_on_them_e": 0.23, "B3LYP-D4_bonds_to_the_centre_Å": {"ring N (like atom 2) of C₆H₄N₃": [2.135], "H₂O": [2.067, 2.136, 2.165, 2.166, 2.187]}, "ωB97M-V_chemical_potential_less_that_with_no_outer_waters_kJ_per_mol": -13.3}], "the_first_cluster's_B3LYP-D4_atoms_Å": "Co 0.000 0.000 0.000; C 1.084 3.022 2.672; C 1.390 4.348 3.048; C 1.778 4.552 4.362; C 1.865 3.478 5.295; C 1.566 2.173 4.939; C 1.170 1.953 3.602; N 0.821 0.817 2.936; N 0.537 1.187 1.691; N 0.683 2.485 1.487; H 1.323 5.169 2.332; H 2.025 5.562 4.699; H 2.176 3.699 6.319; H 1.633 1.351 5.654; O 1.942 -0.938 -0.198; O -1.942 0.953 0.091; O -0.699 -1.605 1.100; O -0.390 -0.983 -1.856; O 0.691 1.758 -1.104; H 2.406 -0.989 0.678; H 2.500 -0.412 -0.821; H -2.352 1.205 -0.782; H -1.909 1.771 0.612; H -0.815 -2.514 0.739; H -0.694 -1.650 2.087; H 0.011 -1.879 -1.856; H -1.330 -1.091 -2.184; H 1.604 1.568 -1.438; H 0.779 2.383 -0.341; O 0.985 0.117 -4.039; H 0.502 -0.336 -3.311; H 0.517 0.973 -4.094; O -3.613 -2.796 -0.619; H -3.699 -2.125 0.098; H -2.759 -3.245 -0.450; O 2.903 -1.060 2.331; H 2.769 -1.946 2.701; H 2.178 -0.514 2.710; O -2.879 -1.226 -2.744; H -3.138 -0.292 -2.594; H -3.254 -1.752 -1.994; O 2.930 0.680 -2.147; H 2.413 0.467 -2.960; H 3.795 1.058 -2.431; O 1.169 -3.244 -1.455; H 1.770 -3.573 -2.139; H 1.652 -2.534 -0.966; O -0.531 -1.434 3.793; H 0.082 -2.082 4.172; H 0.024 -0.628 3.608; O -1.082 -4.012 -0.130; H -0.986 -4.826 0.389; H -0.259 -3.929 -0.665; O 5.376 1.747 -2.825; H 5.315 2.514 -3.416; H 5.947 1.121 -3.298; O -0.667 2.392 -3.381; H -0.169 2.302 -2.531; H -0.571 3.319 -3.648; O -3.811 -0.771 1.271; H -4.668 -0.320 1.226; H -3.167 -0.131 0.891; O -2.998 1.521 -2.300; H -2.236 1.922 -2.792; H -3.725 2.160 -2.348"}], "run_times": ["a search by a learned potential (OrbMol-v2, with a cheap continuum), with single points by B3LYP-D4 in C-PCM water in PySCF, 4 runs (3 to 22 atoms): 18 to 286 s each on 8 vCPUs (AMD EPYC).", "relaxation of the likeliest forms by B3LYP-D4 in C-PCM water, in PySCF, 2 runs (22 atoms): 819 to 1,046 s each on 8 vCPUs (AMD EPYC, Intel Xeon).", "a search by a learned potential (OrbMol-v2, with a cheap continuum), with single points and forces by B3LYP-D4 in C-PCM water in PySCF (22 atoms): 264 s on 8 vCPUs (AMD EPYC).", "relaxation of the likeliest forms by B3LYP-D4 in C-PCM water, in PySCF, 2 runs (3 to 13 atoms): 17 to 59 s each on 4 vCPUs (AMD EPYC).", "vibrations by B3LYP-D4 in C-PCM water, in PySCF, 2 runs (3 to 13 atoms): 5 to 371 s each on 4 vCPUs (AMD EPYC).", "def2-TZVPD single points in PySCF, in four functionals in SMD water, and in ωB97M-V also in C-PCM and a vacuum, 6 runs (3 to 19 atoms): 11 to 529 s each on 4 vCPUs (AMD EPYC).", "vibrations by B3LYP-D4 in C-PCM water, in PySCF, 4 runs (16 to 26 atoms): 251 to 1,457 s each on 16 vCPUs (AMD EPYC, Intel Xeon).", "a search of outer waters by a learned potential (OrbMol-v2, with a cheap continuum), 7 runs (49 to 65 atoms): 922 to 2,071 s each on 32 vCPUs (AMD EPYC).", "relaxation with outer waters by B3LYP-D4 in C-PCM water, in PySCF, 6 runs (49 to 55 atoms): 421 to 1,806 s each on 16 vCPUs (AMD EPYC, Intel Xeon).", "vibrations with outer waters by B3LYP-D4 in C-PCM water, in PySCF, 21 runs (49 to 65 atoms): 1,008 to 4,005 s each on 32 vCPUs (AMD EPYC, Intel Xeon).", "def2-TZVPD single points in PySCF, in three functionals in SMD water, 6 runs (49 to 55 atoms): 663 to 1,709 s each on 16 vCPUs (AMD EPYC).", "a search by a learned potential (OrbMol-v2, with a cheap continuum), with single points by B3LYP-D4 in C-PCM water in PySCF, 2 runs (32 atoms): 632 to 1,195 s each on 16 vCPUs (AMD EPYC, Intel Xeon).", "relaxation of the likeliest forms by B3LYP-D4 in C-PCM water, in PySCF, 4 runs (26 to 32 atoms): 433 to 3,521 s each on 16 vCPUs (AMD EPYC, Intel Xeon).", "a search by a learned potential (OrbMol-v2, with a cheap continuum), with single points and forces by B3LYP-D4 in C-PCM water in PySCF, 2 runs (29 atoms): 1,150 to 2,370 s each on 16 vCPUs (AMD EPYC, Intel Xeon).", "def2-TZVPD single points in PySCF, in four functionals in SMD water, and in ωB97M-V also in C-PCM and a vacuum, 6 runs (26 to 29 atoms): 976 to 1,863 s each on 8 vCPUs (AMD EPYC, Intel Xeon).", "vibrations by B3LYP-D4 in C-PCM water, in PySCF (29 atoms): 1,056 s on 32 vCPUs (Intel Xeon).", "relaxation with outer waters by B3LYP-D4 in C-PCM water, in PySCF (65 atoms): 1,890 s on 32 vCPUs (AMD EPYC).", "def2-TZVPD single points in PySCF, in three functionals in SMD water (65 atoms): 1,708 s on 32 vCPUs (AMD EPYC)."]}